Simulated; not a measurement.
{"formula": "TiVCo2", "space_group": "P4/mmm", "property": "magnetocrystalline anisotropy and orbital moments", "method": {"name": "r²SCAN with spin–orbit coupling, in the projected form, by second variation, summed by tetrahedra", "program": "dft", "known_error": "On 20 ferromagnetic metals in our tests, given their measured structures and orders, it had the measured easy direction for 16 and the anisotropy constant within a factor of two for 10, but another order can reverse its sign. r²SCAN has no unique form for spins that can tilt. On 60 random magnets with small cells, in the DFT code but with smearing, older PAW data and coarser k-meshes, the spin–orbit part in its multicollinear form, which we trust less, differed from the projected form's by a median of 21%, and had the other sign for 6. In the projected form, second variation came within 10% of self-consistent runs for 56 of the 58 of those that had both."}, "notes": ["The anisotropy is for 0 K, and includes the dipolar energy. We haven't tested the orbital moments against measurements.", "The remaining notes are on the crystal's structure and ground state.", "r²SCAN puts the magnetic metals Cr, Fe and Co too low in energy beside many of their compounds, so one that has been made can seem unstable, most of all where that element is among its competing phases.", "r²SCAN can give a metal moments that are too large, or that the real one lacks, and can choose the wrong order."], "caution": "Some of these results are doubtful; see the notes after them.", "values": {"anisotropy_constant_MJ_per_m3": -0.059, "anisotropy_energy_meV_per_magnetic_atom": -0.0062, "easy_plane_at_right_angles_to": "c", "direction_is_clear_of_the_k_point_error": true, "field_that_turns_it_out_of_the_plane_T": 0.22, "spin_magnetisation_T": 0.69, "orbital_moments_μB": {"spins along c": {"Ti": -0.011, "V": 0.004, "Co": 0.043}, "spins along a": {"Ti": -0.011, "V": 0.0, "Co": 0.043}}}, "structure": {"cell": {"a": 2.948, "c": 5.836}, "sites": [["Ti", "1a", 0, 0, 0], ["V", "1b", 0, 0, 0.5], ["Co", "2h", 0.5, 0.5, 0.2546]], "relaxed_in": "r²SCAN", "starting_structure": "a calculated one from the Alexandria database"}, "ground_state": {"method": "r²SCAN", "program": "dft", "energy_above_hull_meV_per_atom": 10, "magnetic_order": "ferromagnetic"}, "notes_on_the_results": {"notes": ["Spin–orbit coupling is added to the collinear state by second variation. In r²SCAN the spin moments within atomic spheres are Ti −0.27, V 0.68, Co 1.46 μB. The magnetic atoms are taken to be those of V and Co.", "The spins lie in the plane at right angles to c. Along c they cost 0.0062 meV per magnetic atom more, so K = −0.059 MJ/m³, to within about 0.006 from the k-points and how they are summed.", "In meV per magnetic atom, the energy along a less that along c is made of −0.0015 from spin–orbit coupling in second variation with smearing, −0.0007 from removing the smearing and −0.0041 from the dipolar fields between the atoms (without a sample's shape). Half the change in each element's spin–orbit energy is Ti −0.0005, V −0.0060, Co +0.0050. That splits what two elements cause together equally between them, and would add up to the first part if second order were exact. The shares leave out what removing the smearing adds, so they are at best a rough guide to which element causes the anisotropy.", "Orbital moments are means over a site's atoms, projected on orthogonalised (Löwdin) atomic orbitals, in second variation, and positive where parallel to the atom's spin.", "As a magnet it has no easy axis, and so no magnetic hardness.", "The elements' parts nearly cancel, so second variation may be far off a self-consistent result.", "The dipolar part is summed over the spin density of the run without spin–orbit coupling. It leaves out each atom's field on itself, taking an atom to be all the points that lie nearest to it. With touching spheres as the atoms, it would be −0.0042 meV per magnetic atom, in place of −0.0041.", "In its projected form, r²SCAN sees the spin density only along the direction that is being tested, so a tilt of the spins away from that direction has no exchange field.", "The finest k-mesh has 9,464 points. The directions' energies are summed on it by tetrahedra, which have no smearing but converge more slowly with the k-mesh. The density, the spin and orbital moments and the elements' shares have a Gaussian smearing of 0.1 eV. The PAW data and the cutoff, of 561 eV, are the defaults of the DFT code.", "The remaining notes are on the crystal's structure and ground state.", "The crystal's relaxation moved far from the starting structure."]}, "run_times": {"this_property": ["r²SCAN single point (4 atoms, 1,183 k-points, spin-polarised): 11 s on 4 vCPUs (Intel Xeon).", "NumPy and SciPy, dipolar sum over the spin density: 1 s on 4 vCPUs (Intel Xeon).", "r²SCAN single point with force-theorem magnetic anisotropy, continued from the converged state (4 atoms, 1,183 k-points, 9,464-point k-mesh for the non-self-consistent bands, spin-polarised): 92 s on 4 vCPUs (Intel Xeon).", "Together these used 6.9 vCPU-minutes."]}}